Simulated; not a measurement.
{"formula": "Zr8VSn2", "space_group": "Immm", "property": "relaxed structure and formation energy", "method": {"name": "r²SCAN", "program": "dft", "known_error": "On magnetic metals in our tests, it missed measured formation enthalpies by 0.08 eV per atom and volumes by 2% on average. Its competing phases and elements may have used any of our builds. Put on one zero, their energies agreed within 0.13 meV per atom in nine of ten, but about one magnetic run in fifty ended in another state."}, "notes": ["A learned potential took the relaxation's first steps, and DFT finished it. No distortion of lower symmetry was looked for, except any that an order of spins or orbitals brings, so the crystal may be unstable against one.", "The values with spin–orbit coupling rest on a further run, with no atom moved and the spins started along c. All the others leave it out.", "The hull is built from a list of measured and predicted phases of these elements, in the same method. Most of those were relaxed by a learned potential and then loosely by DFT, which in a few left the potential's cell as it was.", "In our tests the cohesive energies of 22 transition metals missed by 0.4 eV per atom on average, and a compound carries its elements' errors in proportion.", "The states at the Fermi level are averaged over about 0.1 eV.", "A label such as Zr1 counts that element's sites, in the structure's order.", "The formation energy is relative to ω-Zr (lower in r²SCAN than its usual form), bcc V and grey Sn.", "Our list of phases has no other structure of this formula, so none was compared.", "r²SCAN puts grey tin, the reference for Sn, about 0.1 eV per atom too far below white tin, the metal (against the real difference in Mehl et al., arXiv:2010.07168). So a metal's formation energy can be about 0.1 eV too high for each Sn atom, as our fit to measured intermetallics also finds, with a wide scatter. That changes its energy above the hull only where elemental Sn is a competing phase.", "r²SCAN can give a metal moments that are too large, or that the real one lacks, and can choose the wrong order."], "values": {"formation_energy_eV_per_atom": -0.216, "energy_above_hull_meV_per_atom": 91, "cohesive_energy_eV_per_atom": 5.37, "band_gap_eV": 0.0, "states_at_fermi_level_per_eV_per_atom": 0.8, "unenhanced_sommerfeld_coefficient_mJ_per_K2_per_mol_of_atoms": 1.88, "density_g_per_cm3": 6.94, "volume_Å3_per_atom": 22.15, "magnetic_order": "ferrimagnetic", "kind_of_order_is_decided_in_this_method": true, "net_moment_μB_per_formula_unit": 0.7, "formation_energy_with_spin_orbit_eV_per_atom": -0.217, "band_gap_with_spin_orbit_eV": 0.0, "states_at_fermi_level_with_spin_orbit_per_eV_per_atom": 0.79, "dimensions_of_bonding": 3, "is_polar": false, "nearest_neighbours_Å": {"Zr–V": 2.62, "Zr–Zr": 3.01, "Zr–Sn": 3.09}, "neighbours": {"Zr1": "8 Zr at 3.01 to 3.49 Å, 2 V at 3.10 Å and 2 Sn at 3.13 Å", "Zr2": "8 Zr (2 at 3.01, 2 at 3.14 and 4 at 3.20 Å), 4 Sn (2 at 3.21 and 2 at 3.37 Å) and 2 V at 3.55 Å", "Zr3": "1 V at 2.62 Å, 8 Zr (6 at 3.05 to 3.20 and 2 at 3.67 to 3.75 Å) and 3 Sn (2 at 3.09 and 1 at 3.12 Å)", "V": "12 Zr (4 at 2.62, 4 at 3.10 and 4 at 3.55 Å)", "Sn": "12 Zr at 3.09 to 3.37 Å [anticuboctahedron]"}, "lowest_mixture_of_other_formulas": [{"formula": "Zr5Sn3", "space_group": "P6_3/mcm", "share_of_atoms": 0.485, "formation_energy_eV_per_atom": -0.633, "structure_is_from": "the Materials Project"}, {"formula": "Zr", "share_of_atoms": 0.424}, {"formula": "V", "share_of_atoms": 0.091}], "energy_above_that_mixture_meV_per_atom": 91}, "structure": {"cell": {"a": 5.121, "b": 6.72, "c": 14.158}, "sites": [["Zr", "4g", 0, 0.2597, 0], ["Zr", "4i", 0, 0, 0.1736], ["Zr", "8l", 0, 0.2268, 0.3676], ["V", "2b", 0, 0.5, 0.5], ["Sn", "4j", 0.5, 0, 0.3109]], "relaxed_in": "r²SCAN", "before_relaxation": {"source": "a calculated one from the Alexandria database", "space_group": "Immm", "cell": {"a": 5.155, "b": 6.629, "c": 14.222}, "sites": [["Zr", "4g", 0, 0.2551, 0], ["Zr", "4i", 0, 0, 0.1773], ["Zr", "8l", 0, 0.232, 0.3672], ["V", "2b", 0, 0.5, 0.5], ["Sn", "4j", 0.5, 0, 0.3125]]}}, "run_times": {"relaxation_and_ground_state": ["The learned potential PET-OMat, first guess at the structure, which DFT may not use (11 atoms): 12 s on 4 vCPUs (AMD EPYC).", "r²SCAN single point, 3 runs (11 atoms): from 9 s (144 k-points, light settings) to 18 s (144 k-points, spin-polarised, light settings) on 4 vCPUs (AMD EPYC), summing to 44 s.", "r²SCAN single point, 10 runs (spin-polarised): from 12 s (11 atoms, 192 k-points, light settings) to 94 s (44 atoms, 80 k-points, light settings) on 16 vCPUs (AMD EPYC), summing to 5.2 min.", "r²SCAN relaxation, 2 runs (spin-polarised): 18 s (11 atoms, 160 k-points, 6 steps) and 20 s (22 atoms, 80 k-points, 5 steps) on 16 vCPUs (AMD EPYC).", "r²SCAN single point (11 atoms, 144 k-points, spin-polarised, light settings): 1.9 min on 4 vCPUs (AMD EPYC).", "r²SCAN single point with band energies (11 atoms, 432 k-points, bands at 162 k-points, spin-polarised): 35 s on 16 vCPUs (AMD EPYC).", "r²SCAN single point with density of states (11 atoms, 72 k-points, 576-point k-mesh for the density of states, spin-polarised): 18 s on 16 vCPUs (AMD EPYC).", "r²SCAN+SOC single point with density of states (11 atoms, 72 k-points, 576-point k-mesh for the density of states): 42 s on 16 vCPUs (AMD EPYC).", "Together these used 2.2 vCPU-hours."]}}